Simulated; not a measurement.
{"formula": "CsTlCdBr4", "space_group": "P2_1/m", "property": "band gap", "method": {"name": "HSE06, without phonons or spin–orbit coupling, but for the values that name the coupling", "program": "dft", "known_error": "In our tests on ten halides of Tl or Pb, HSE06 without spin–orbit coupling missed the measured gap by 0.3 eV on average, either way."}, "notes": ["The change that spin–orbit coupling makes to the gap is from HSE06 made self-consistent with it.", "In our tests on five halides of Tl or Pb, HSE06's gap with the coupling was 0.4 to 1.0 eV narrower than the measured one.", "Coordinates of k are in the reciprocal axes of the conventional cell."], "caution": "The crystal's structure or ground state is in some doubt; see the notes after the results.", "structure": {"cell": {"a": 6.656, "b": 7.665, "c": 10.695, "beta": 114.09}, "sites": [["Cs", "2e", 0.2037, 0.25, 0.4194], ["Tl", "2e", 0.3288, 0.25, 0.979], ["Cd", "2e", 0.6923, 0.25, 0.7986], ["Br", "2e", 0.8812, 0.25, 0.6325], ["Br", "2e", 0.9091, 0.25, 0.0623], ["Br", "4f", 0.5676, 0.0194, 0.2591]], "relaxed_in": "r²SCAN+rVV10", "starting_structure": "a calculated one from the Alexandria database"}, "values": {"band_gap_eV": 4.4, "gap_type": "direct", "valence_top_at": "zone-boundary point k = (0.5, 0, 0)", "conduction_bottom_at": "zone-boundary point k = (0.5, 0, 0)", "least_direct_gap_eV": 4.4, "band_gap_with_spin_orbit_eV": 4.05, "least_direct_gap_with_spin_orbit_eV": 4.05}, "ground_state": {"method": "r²SCAN+rVV10", "program": "dft", "energy_above_hull_meV_per_atom": 44, "band_gap_eV": 3.83, "band_gap_with_spin_orbit_eV": 3.5, "magnetic_order": "none"}, "notes_on_the_results": {"notes": ["The remaining notes are on the crystal's structure and ground state.", "The crystal's relaxation moved far from the starting structure."]}, "run_times": {"this_property": ["HSE06 single point with band energies, 2 runs (14 atoms, 12 k-points): 8 s (bands at 1 k-point) and 34 s (bands at 7 k-points) on 16 vCPUs.", "HSE06+SOC single point with band energies (14 atoms, 12 k-points, bands at 1 k-point): 74 s on 32 vCPUs (Intel Xeon).", "Together these used 51 vCPU-minutes."]}}